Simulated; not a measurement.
{"formula": "Cs3Sc2CrSe6", "space_group": "C2/m", "property": "orbital make-up of the electronic states", "method": {"name": "r²SCAN+rVV10, with Löwdin's projections of the states", "program": "our DFT code", "known_error": "In our tests on 61 crystals, our DFT code and VASP agreed within 0.05 eV on a centre and 1 point on a share nine times in ten, but another choice of orbitals often changes a share by 10 to 60% of itself, and typically moves a centre by 0.1 eV, or by 0.3 for an early metal's d and 0.7 for a metal's p."}, "notes": ["Our DFT code projects the states on free atoms' orbitals, made orthogonal by Löwdin's method, and our own script averages over energy, so counts and shares are approximate.", "A shell's centre is the mean energy of the middle 80% of its filled states, over all its element's atoms, and its marks are the means around their 10% and 90% points. Its count includes its share of the bonds, so a formally empty shell has one too.", "Energies are from the valence-band top, and states are counted down to −17 eV. A shell may have gaps between its marks, so its centre is a mean and needn't be a level. Weight in a distant band can pull a mark far out, and the centre too.", "The shares of the highest filled and the lowest empty state are means over any states that are degenerate with them. Those within 0.3 eV can differ, since a flatter band nearby can outweigh that state.", "The rest of the states lies in shells that aren't named, such as most elements' outer s, or in no orbital, as between the atoms. Most metals' empty p shells aren't projected on, so their neighbours' counts and shares take in part of that weight.", "The empty d shell of Cs isn't projected on, so the other atoms' shares take in part of that weight.", "The d shell of Sc is wide enough to take in part of the neighbours' states, so its weight in the filled states can be too high.", "These states are calculated without spin–orbit coupling, which would split Cs 5p and Se 4p.", "The remaining notes are on the crystal's structure and ground state.", "Without a U, the gap in r²SCAN+rVV10 of a compound with moments on an open d shell can be several times too narrow.", "r²SCAN+rVV10 can choose the wrong magnetic order, or give one to a crystal that really has none."], "caution": "The crystal's structure or ground state is in some doubt; see the notes after the results.", "values": {"filled_shells": {"Cs 5p": {"electrons_per_atom": 5.9, "centre_eV": -8.99, "lower_mark_eV": -9.8, "upper_mark_eV": -8.6}, "Sc 3d": {"electrons_per_atom": 1.6, "centre_eV": null, "lower_mark_eV": null, "upper_mark_eV": -1.1}, "Cr 3d": {"electrons_per_atom": 4.6, "centre_eV": -1.85, "lower_mark_eV": -3.6, "upper_mark_eV": -0.7}, "Se 4p": {"electrons_per_atom": 4.9, "centre_eV": -2.01, "lower_mark_eV": -3.4, "upper_mark_eV": -0.7}}, "shares_within_0.3_eV_of_the_valence_band_top_percent": {"Se 4p": 91, "Cr 3d": 4, "Sc 3d": 2, "the rest": 3}, "shares_within_0.3_eV_of_the_conduction_band_bottom_percent": {"Cr 3d": 43, "Se 4p": 30, "Sc 3d": 17, "the rest": 10}, "shares_of_the_highest_filled_state_percent": {"Se 4p": 98, "the rest": 2}, "shares_of_the_lowest_empty_state_percent": {"Cr 3d": 42, "Se 4p": 24, "Sc 3d": 21, "the rest": 13}, "other_spins_edge_below_the_valence_band_top_eV": 0.04, "other_spins_edge_above_the_conduction_band_bottom_eV": 0.13, "top_and_bottom_have_opposite_spins": false}, "structure": {"cell": {"a": 6.858, "b": 11.884, "c": 8.5, "beta": 105.65}, "sites": [["Cs", "2a", 0, 0, 0], ["Cs", "4g", 0, 0.3296, 0], ["Sc", "4h", 0, 0.1664, 0.5], ["Cr", "2d", 0, 0.5, 0.5], ["Se", "4i", 0.2381, 0, 0.6753], ["Se", "8j", 0.2181, 0.3398, 0.6735]], "relaxed_in": "r²SCAN+rVV10", "starting_structure": "a calculated one from the Alexandria database"}, "ground_state": {"method": "r²SCAN+rVV10", "program": "our DFT code", "energy_above_hull_meV_per_atom": 24, "magnetic_order": "ferromagnetic", "kind_of_order_is_decided_in_this_method": false}, "notes_on_the_results": {"notes": ["Part of Sc 3d lies far down, among the s bands, which pull its lower mark down to −8.2 eV, and can pull its centre too, which comes out at −2.20 eV, so neither is given as a value.", "The highest energy at which Cs 5p holds most of the states is −8.39 eV, and the next band begins 4.20 eV above that.", "The remaining notes are on the crystal's structure and ground state.", "The magnetic order is undecided, since the lowest states are too close to rank with confidence.", "The gap depends on the order: in r²SCAN+rVV10 and on the same k-points, another state, with opposed spins and no net moment, has a gap that is 0.09 eV wider."]}, "run_times": {"this_property": ["Our DFT code, r²SCAN+rVV10 single point with density of states (12 atoms, 75 k-points, 700-point k-mesh for the density of states, spin-polarised): 1.9 min on 16 vCPUs (Intel Xeon)."]}}